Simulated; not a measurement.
{"material": "amorphous Si₆₇C₂₂N₁₁ at 2.581 g/cm³", "family": "covalent amorphous films", "design": {"base": "Si", "second": "C", "second_percent": 22, "third": "N", "third_percent": 11, "fourth": null, "fourth_percent": 0, "packing": 102}, "nominal_atomic_percent": {"C": 22.0, "N": 11.0, "Si": 67.0}, "method": "One cell of this glass, which learned potentials quenched from the melt and DFT then relaxed. One cell's values scatter about the glass's. Springs hindered gas molecules from forming while it was hot, and where there is Si they also hinder any O from bonding to C or H. The density is an input. So fast a quench leaves far more dangling bonds than a real film has, and the composition may really crystallise or unmix. VASP then calculated the cells in r²SCAN+rVV10 at one k-point, without spin. A cell counts as relaxed if no force is over 0.15 eV/Å. A learned potential proposes how the ions follow a strain or a field, and directions in which it slides are pinned. That can leave one cell's modulus a fifth too high. The moduli are Voigt's averages, an upper bound. Neighbours are counted within 0.4 Å of the sum of their covalent radii but not across four-membered rings, and their means are over the atoms other than hydrogen. The mean bond length averages each kind of bond's median, and leaves out bonds to hydrogen. The formation energy is from the elements' crystals and molecules, whose runs had their own cutoff and k-meshes, with no correction. The electrons' responses are plain r²SCAN's. The spectrum is of independent electrons on a finer mesh, with the empty bands raised by HSE06's shift. The index is at 633 nm, from ε∞ in a finite field, with that spectrum's dispersion. A defect's absorption can pull a cell's index below √ε∞.", "check_against_measurements": {"summary": "Against measurements on deposited films, at their measured densities, this method's mean error, and its root-mean-square error in a change, were: Young's modulus 15% high and 31% (9 cases, and 4 with no value); index 31% high and 76% (10 cases, and 7 with no value); dielectric constant κ 4% low and 23% (13 cases, and 1 with no value). Over amorphous materials of all sorts, they were 1% high and 2% for 50 bond lengths, and 1% high and 13% for 53 coordination numbers. The index did no better than predicting no change. No formation energy or thermal conductivity was compared.", "properties": {"Young's modulus": {"bar": "missed, with an error in a change of 31%, against a bar of 22% and 143% for predicting no change", "least_change_taken_as_resolved": "37%"}, "dielectric constant κ": {"bar": "missed, with an error in a change of 23%, against a bar of 15% and 40% for predicting no change", "least_change_taken_as_resolved": "27%"}, "mean bond length": {"bar": "missed, with an error in a change of 2.7% among films, against a bar of 2% and 22% for predicting no change", "least_change_taken_as_resolved": "4%"}, "mean coordination number": {"bar": "missed, with an error in a change of 13% (15% among films), against a bar of 10% and 69% for predicting no change", "least_change_taken_as_resolved": "17%"}}, "failed": {"refractive index": "an error in a change of 76%, against a bar of 3.5% and 18% for predicting no change"}}, "atoms_in_the_cell": {"C": 22, "N": 12, "Si": 68}, "density_g_per_cm3": 2.581, "youngs_modulus_gpa": 191.398, "mean_coordination": 3.824, "mean_bond_length_angstrom": 2.069, "formation_energy_ev_per_atom": -0.013, "pressure_gpa": -5.424, "static_dielectric_constant": 15.126, "refractive_index": 3.636, "bulk_modulus_gpa": 99.869, "shear_modulus_gpa": 81.061, "electronic_dielectric_constant": 11.087, "hse06_gap_between_levels_at_gamma_ev": 1.086, "failures": [], "structure_from_the_learned_potential": {"cubic_cell_side_angstrom": 11.465, "positions_angstrom": {"C": [[8.711, 6.38, 4.417], [9.713, 5.353, 9.325], [10.839, 2.609, 8.566], [3.423, 11.196, 1.308], [6.379, 0.452, 0.536], [0.859, 8.667, 4.753], [0.187, 5.545, 4.131], [9.508, 3.49, 3.34], [0.918, 0.665, 10.992], [0.934, 2.553, 5.718], [0.38, 7.106, 10.801], [4.788, 9.916, 10.292], [6.779, 1.768, 3.331], [2.346, 2.574, 8.808], [7.561, 3.358, 8.144], [9.966, 4.326, 6.38], [7.633, 6.12, 7.279], [9.353, 1.435, 5.654], [10.446, 7.124, 6.67], [9.914, 5.576, 1.154], [0.992, 5.439, 8.276], [5.747, 6.516, 4.953]], "N": [[8.059, 2.96, 0.939], [0.629, 10.346, 1.938], [2.833, 7.827, 9.065], [3.951, 1.229, 10.321], [2.348, 10.828, 8.955], [7.422, 3.955, 5.162], [0.871, 7.571, 2.042], [7.718, 8.61, 5.961], [0.514, 4.156, 10.888], [2.853, 9.354, 3.235], [7.085, 5.076, 2.452], [2.08, 9.234, 11.284]], "Si": [[8.892, 2.211, 11.086], [8.426, 0.41, 6.945], [1.149, 9.039, 2.953], [7.106, 5.409, 4.18], [5.756, 6.099, 6.902], [7.019, 6.765, 11.01], [1.044, 4.044, 1.144], [9.162, 3.529, 9.213], [8.107, 4.359, 6.724], [4.427, 2.71, 5.814], [0.364, 6.99, 5.374], [6.231, 8.928, 11.16], [10.84, 1.172, 0.623], [10.669, 2.609, 6.584], [0.872, 1.414, 4.078], [9.231, 11.079, 9.016], [3.524, 4.174, 4.041], [0.306, 9.997, 6.039], [8.161, 2.528, 4.321], [1.728, 10.731, 0.639], [4.923, 3.563, 0.456], [1.767, 7.627, 0.52], [5.571, 3.654, 7.812], [1.152, 7.176, 9.092], [3.81, 9.477, 6.435], [8.404, 7.855, 3.182], [6.622, 2.073, 1.525], [0.907, 3.727, 9.198], [10.818, 5.511, 10.907], [11.004, 0.965, 9.612], [11.088, 2.672, 2.51], [2.384, 1.985, 6.893], [2.213, 11.022, 7.198], [6.715, 10.362, 1.619], [10.422, 8.455, 11.204], [2.326, 0.937, 9.775], [5.481, 10.362, 5.118], [11.103, 8.498, 7.749], [6.549, 8.278, 4.624], [8.255, 6.536, 9.032], [3.037, 9.41, 9.827], [3.2, 1.047, 2.754], [1.461, 4.317, 5.024], [4.064, 6.473, 4.006], [4.134, 2.854, 9.671], [2.014, 5.848, 6.731], [5.883, 5.554, 1.167], [0.186, 5.943, 2.267], [7.381, 0.556, 10.347], [10.674, 5.549, 7.652], [8.924, 10.198, 2.988], [7.087, 10.024, 6.753], [8.886, 7.165, 0.964], [4.132, 7.162, 1.662], [4.188, 9.615, 2.128], [10.458, 10.372, 1.236], [8.631, 4.304, 1.896], [9.962, 4.928, 4.54], [6.363, 10.122, 9.18], [9.327, 8.764, 9.195], [8.67, 7.179, 6.119], [3.136, 3.233, 1.886], [6.947, 1.615, 8.256], [2.788, 8.426, 4.705], [5.248, 1.147, 4.17], [10.352, 0.05, 4.718], [3.736, 7.374, 7.579], [4.652, 0.06, 11.362]]}}, "structure_relaxed_by_dft": {"cubic_cell_side_angstrom": 11.465, "positions_angstrom": {"C": [[8.702, 6.375, 4.419], [9.702, 5.35, 9.336], [10.833, 2.634, 8.542], [3.421, 11.187, 1.3], [6.352, 0.471, 0.563], [0.831, 8.683, 4.746], [0.19, 5.543, 4.128], [9.502, 3.489, 3.336], [0.936, 0.677, 10.995], [0.927, 2.557, 5.691], [0.367, 7.113, 10.806], [4.804, 9.926, 10.271], [6.786, 1.735, 3.335], [2.351, 2.6, 8.796], [7.55, 3.334, 8.139], [9.963, 4.333, 6.378], [7.623, 6.105, 7.29], [9.358, 1.448, 5.631], [10.439, 7.123, 6.671], [9.908, 5.578, 1.161], [0.983, 5.452, 8.269], [5.719, 6.502, 4.965]], "N": [[8.023, 3.025, 0.941], [0.635, 10.333, 1.929], [2.83, 7.822, 9.066], [3.963, 1.247, 10.313], [2.361, 10.838, 8.953], [7.424, 3.953, 5.156], [0.863, 7.569, 2.04], [7.697, 8.583, 5.957], [0.521, 4.167, 10.878], [2.864, 9.333, 3.237], [7.07, 5.113, 2.46], [2.09, 9.221, 11.275]], "Si": [[8.886, 2.219, 11.157], [8.501, 0.372, 6.913], [1.146, 9.034, 2.953], [7.092, 5.412, 4.189], [5.757, 6.11, 6.917], [6.994, 6.786, 11.014], [1.048, 4.035, 1.132], [9.171, 3.522, 9.238], [8.113, 4.345, 6.714], [4.444, 2.675, 5.814], [0.357, 6.992, 5.381], [6.284, 8.972, 11.146], [10.831, 1.138, 0.58], [10.672, 2.624, 6.574], [0.87, 1.404, 4.058], [9.302, 11.096, 8.967], [3.521, 4.146, 4.029], [0.287, 10.014, 6.047], [8.163, 2.521, 4.316], [1.733, 10.718, 0.627], [4.92, 3.569, 0.455], [1.762, 7.62, 0.515], [5.587, 3.659, 7.817], [1.131, 7.191, 9.084], [3.775, 9.468, 6.443], [8.378, 7.844, 3.191], [6.602, 2.095, 1.533], [0.909, 3.746, 9.182], [10.81, 5.515, 10.911], [11.034, 0.979, 9.558], [11.065, 2.661, 2.479], [2.384, 1.998, 6.88], [2.189, 11.033, 7.201], [6.672, 10.361, 1.639], [10.417, 8.46, 11.218], [2.336, 0.959, 9.772], [5.462, 10.355, 5.15], [11.095, 8.506, 7.752], [6.517, 8.26, 4.634], [8.249, 6.53, 9.043], [3.049, 9.41, 9.818], [3.202, 1.026, 2.74], [1.464, 4.313, 5.007], [4.03, 6.449, 4.017], [4.151, 2.87, 9.671], [2.01, 5.869, 6.72], [5.87, 5.561, 1.177], [0.182, 5.931, 2.261], [7.465, 0.533, 10.46], [10.664, 5.547, 7.655], [8.907, 10.178, 2.982], [7.119, 10.023, 6.734], [8.875, 7.172, 0.967], [4.135, 7.162, 1.676], [4.184, 9.603, 2.117], [10.465, 10.367, 1.238], [8.62, 4.339, 1.905], [9.96, 4.926, 4.54], [6.394, 10.173, 9.171], [9.298, 8.752, 9.214], [8.669, 7.164, 6.129], [3.134, 3.212, 1.875], [7.152, 1.545, 8.373], [2.761, 8.405, 4.715], [5.245, 1.11, 4.162], [10.356, 0.053, 4.689], [3.729, 7.385, 7.584], [4.648, 0.075, 11.359]]}}, "run_times": ["melt and quenches on learned NEPs in LAMMPS, and an anneal on PET-MAD-S 1.6, 6 runs (98 to 102 atoms): 4,020 to 4,595 s each on 4 vCPUs (AMD EPYC).", "r²SCAN+rVV10 relaxation in VASP, 6 runs (98 to 102 atoms): 356 to 1,015 s each on 16 vCPUs (AMD EPYC, Intel Xeon).", "r²SCAN response to a field in VASP, with no result, 2 runs: 66 to 5,238 s each on 16 vCPUs (AMD EPYC, Intel Xeon).", "r²SCAN+rVV10 elastic constants in VASP, 6 runs (98 to 102 atoms): 555 to 1,325 s each on 16 vCPUs (AMD EPYC, Intel Xeon).", "HSE06 levels in VASP, 4 runs (98 to 102 atoms): 98 to 153 s each on 16 vCPUs (AMD EPYC).", "r²SCAN optical spectrum in VASP, 4 runs (98 to 102 atoms): 437 to 656 s each on 16 vCPUs (AMD EPYC, Intel Xeon).", "r²SCAN response to a field in VASP, 2 runs (102 atoms): 1,571 to 1,636 s each on 16 vCPUs (AMD EPYC).", "r²SCAN+rVV10 force constants in VASP, 2 runs (102 atoms): 343 to 433 s each on 16 vCPUs (Intel Xeon)."]}